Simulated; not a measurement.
{"formula": "Zr4NiCu", "space_group": "I422", "property": "plasma frequency and Fermi velocity", "method": {"name": "r²SCAN", "program": "The DFT code and BoltzTraP2 26.3.1", "known_error": "In our tests on 28 metals, its plasma frequencies missed the measured ones by 13% in the median and were mostly too high, most of all in the magnets Fe and FeSn, at 1.7 and 2.6 times the measured."}, "notes": ["BoltzTraP2 interpolated the bands from 3016 irreducible k-points. The sums over the Fermi surface are at 300 K, without spin–orbit coupling. The plasma frequency is Drude's, unscreened. All electrons are taken to have one mean free path λ, which isn't calculated. Correlations that make electrons heavier are left out."], "caution": "The crystal's structure or ground state is in some doubt; see the notes after the results.", "structure": {"cell": {"a": 6.568, "c": 5.185}, "sites": [["Zr", "8j", 0.3388, 0.8388, 0.25], ["Ni", "2a", 0, 0, 0], ["Cu", "2b", 0, 0, 0.5]], "relaxed_in": "r²SCAN", "starting_structure": "a calculated one from the Materials Project"}, "values": {"plasma_frequency_eV": 3.26, "rms_fermi_velocity_1e5_m_per_s": 2.86, "resistivity_times_mean_free_path_1e-16_ohm_m2": 14.1, "lowest_plasma_frequency_eV": 3.04, "highest_plasma_frequency_eV": 3.66, "resistivity_times_mean_free_path_along_best_axis_1e-16_ohm_m2": 11.1, "resistivity_times_mean_free_path_along_worst_axis_1e-16_ohm_m2": 16.4}, "ground_state": {"method": "r²SCAN", "program": "dft", "energy_above_hull_meV_per_atom": 15, "magnetic_order": "none"}, "notes_on_the_results": {"notes": ["The plasma frequency is 3.04 eV in the ab plane and 3.66 along c, with a root mean square of 3.26. On their own k-mesh, these sums have 0.93 states per eV and atom at the Fermi level.", "The resistivity times λ is 16.4 × 10⁻¹⁶ Ω m² in the ab plane and 11.1 along c, with a harmonic mean of 14.1.", "The remaining notes are on the crystal's structure and ground state.", "Another structure of this formula, one from Alexandria in space group P4/mcc, lies 8 meV per atom below the crystal."]}, "run_times": {"this_property": ["r²SCAN single point with band energies, 6 runs (6 atoms, 360 k-points): from 16 s (bands at 75 k-points) to 51 s (bands at 196 k-points) on 4 vCPUs, summing to 3.4 min.", "r²SCAN single point with band energies, 4 runs (6 atoms, 360 k-points): from 15 s (bands at 434 k-points) to 24 s (bands at 1,508 k-points) on 16 vCPUs (AMD EPYC), summing to 84 s.", "BoltzTraP2, band interpolation and Boltzmann transport, 5 runs (6 atoms): from 4 s (7 bands, 75 irreducible k-points) to 65 s (8 bands, 3,016 irreducible k-points) on 4 vCPUs (Intel Xeon), summing to 92 s.", "Together these used 42 vCPU-minutes."]}}